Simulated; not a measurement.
{"formula": "Cu2ZnSnS4", "space_group": "P-42c", "property": "elastic stiffness", "method": {"name": "r²SCAN, from the stresses under strains of about 1% with the atoms relaxed, at 0 K", "program": "dft", "known_error": "In our tests of r²SCAN on semiconductors and insulators without moments, the bulk modulus was typically 6% from the measured one (167 crystals), and the shear modulus 4%, mostly too high (57)."}, "notes": ["The constants are the independent ones, in Voigt's notation, with x along a and y in the plane of a and b.", "The first three moduli are a polycrystal's, as Hill's means of Reuss's and Voigt's bounds, and they give the sound speeds and the Debye temperature. The hydrostatic bulk modulus is a single crystal's, in the limit of zero pressure. The minimum conductivity is Cahill's estimate of what vibrations alone would carry in the same solid fully disordered, at high temperature, and isn't the crystal's.", "An elastically stable crystal can still have unstable vibrations.", "The values leave out spin–orbit coupling.", "The remaining notes are on the crystal's structure and ground state.", "r²SCAN puts Cu's and Ag's filled d levels too high, so such a compound's gap is typically 0.6 to 1.1 eV too narrow, and can close."], "values": {"bulk_modulus_GPa": 77.2, "shear_modulus_GPa": 32.0, "young_modulus_GPa": 84.4, "poisson_ratio": 0.32, "elastically_stable": true, "elastic_constants_GPa": {"C11": 102, "C12": 64.0, "C13": 64.5, "C33": 104, "C44": 45.3, "C66": 44.5}, "density_g_per_cm3": 4.6, "hydrostatic_bulk_modulus_GPa": 77.2, "bulk_modulus_bounds_GPa": [77.2, 77.2], "shear_modulus_bounds_GPa": [29.3, 34.7], "universal_anisotropy_index": 0.92, "bulk_over_shear_modulus": 2.41, "young_moduli_along_x_y_z_GPa": [53.1, 53.1, 53.5], "linear_compressibilities_along_x_y_z_per_TPa": [4.38, 4.38, 4.2], "longitudinal_sound_speed_km_per_s": 5.1, "transverse_sound_speed_km_per_s": 2.64, "mean_sound_speed_km_per_s": 2.95, "debye_temperature_K": 325, "minimum_lattice_thermal_conductivity_W_per_m_K": 0.79}, "measured": ["Measured on Cu2ZnSnS4 (I-4): Debye temperature 294 K (polycrystal, calorimetric, relaxation calorimetry).", "Measured on Cu2ZnSnS4 (ordered kesterite, I-4): bulk modulus 74 GPa (300 K, high-pressure powder XRD).", "Measured on Cu2ZnSnS4 (kesterite, I-4): density 4.56 g/cm³.", "Measured on Cu2ZnSnS4 (tetragonal, I-4): density 4.49 g/cm³ (directly measured density).", "Measured on Cu2ZnSnS4 (I-4): density 4.404 g/cm³ (single crystal)."], "structure": {"cell": {"a": 5.414, "c": 10.822}, "sites": [["Cu", "2b", 0.5, 0, 0.25], ["Cu", "2e", 0, 0, 0], ["Zn", "2f", 0.5, 0.5, 0], ["Sn", "2d", 0, 0.5, 0.25], ["S", "8n", 0.235, 0.2571, 0.6209]], "relaxed_in": "r²SCAN", "starting_structure": "a calculated one from the Open Quantum Materials Database"}, "ground_state": {"method": "r²SCAN", "program": "dft", "energy_above_hull_meV_per_atom": 3, "magnetic_order": "none"}, "run_times": {"this_property": ["r²SCAN relaxation in a fixed cell for the elastic constants, 4 runs (16 atoms, 1,183 k-points): from 5.7 min (5 steps) to 12 min (6 steps) on 16 vCPUs (AMD EPYC), summing to 34 min."]}}